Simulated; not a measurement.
{"formula": "SrCaPdSi3", "space_group": "Fmmm", "property": "optical response and colour of a metal", "method": {"name": "r²SCAN", "program": "dft", "known_error": "In our tests on 21 metals, its reflectance near 633 nm missed the measured one by 4 percentage points in the median, but by 19 to 28 in copper, TiN and AuAl₂, and in an earlier test by 38 in VN."}, "notes": ["The spectrum is that of independent particles, without local fields or spin–orbit coupling. The free electrons' damping isn't calculated, but taken as 0.1 eV. The transitions between bands are smeared by 0.1 eV, and their lifetimes, which would smooth peaks and dips, are left out.", "A reflectance is a flat surface's at normal incidence, and the colour is that of its mirror reflection in daylight. They and ε are means over polarisations. The film is free-standing and has that mean ε, and the sunlight is AM1.5G. The sphere is far smaller than the wavelength, and a value for a range is a mean over photon energy. The dip is the lowest clear local minimum from 390 to 750 nm, and its place is only rough.", "The lowest plasmon is taken as the first energy at which ε₁ rises through zero with an ε₂ under 2, or under 5 if that zero is sharp. The strongest peak of energy loss can lie far higher. Over 8 eV ε₁ often grazes zero, so the plasmon can be many eV wide, and another zero could have counted. Its energy hasn't been tested against measurement."], "values": {"unscreened_plasma_energy_of_free_electrons_eV": 3.05, "least_unscreened_plasma_energy_over_polarisations_eV": 1.87, "polarisation_of_plasmon_and_onset": "along a", "lowest_plasmon_eV": 13.6, "interband_onset_eV": null, "reflectance_percent": {"450 nm": 36, "550 nm": 38, "633 nm": 41, "650 nm": 40}, "permittivity_at_633_nm": {"ε1": 4.2, "ε2": 13}, "dip_in_reflectance": {"wavelength_nm": 440, "reflectance_percent": 35}, "interband_ε2": {"0.5 eV": 52, "0.75 eV": 22, "1 eV": 11, "1.25 eV": 8.4, "1.5 eV": 11, "2 eV": 12, "3 eV": 10, "5 eV": 5.6}, "colour_CIELAB": {"L*": 69, "a*": 1, "b*": 4, "C*": 4}, "sunlight_absorbed_by_an_opaque_piece_percent": 56, "daylight_through_a_10_nm_film_percent": 39, "width_of_hyperbolic_range_eV": 0.05, "absorption_of_a_small_sphere_in_water_um2_per_um3": {"400 to 700 nm": 14, "700 to 1350 nm": 8.2}, "mean_interband_ε2_from_800_to_2500_nm": 18}, "structure": {"cell": {"a": 8.245, "b": 8.919, "c": 14.353}, "sites": [["Sr", "8f", 0.25, 0.25, 0.25], ["Ca", "8h", 0, 0.2468, 0], ["Pd", "8i", 0, 0, 0.1658], ["Si", "8i", 0, 0, 0.3358], ["Si", "16n", 0.2488, 0, 0.4187]], "relaxed_in": "r²SCAN", "starting_structure": "a calculated one from the Open Quantum Materials Database"}, "ground_state": {"method": "r²SCAN", "program": "dft", "energy_above_hull_meV_per_atom": 18, "magnetic_order": "none"}, "notes_on_the_results": {"notes": ["The free electrons' plasma energy is 3.05 eV (3.5 along a, 1.9 along b and 3.4 along c). The plasmon is given for light polarised along a, where the crystal conducts best. That polarisation's ε₁ first rises through zero at 1.35 eV, but with an ε₂ of 11 that is too damped to count as a plasmon. The lowest zero that is sharp, or has little loss, is the plasmon at 13.60 eV.", "Up to 8 eV, the mean ε₂ of the transitions between bands has local peaks of 12 at 1.9 eV and 14 at 3.4 eV. For light polarised along a, the ε₂ of the transitions between bands is already over 1 at 0.3 eV, the lowest energy that is looked at, so no onset is given. A clear window, in which it stays under 1 just above the plasmon, is looked for only where the plasmon lies under 5 eV.", "At 633 nm, by axis, ε is 2.1 + 15i along a, 6.3 + 6.1i along b and 4.3 + 17i along c. Depending on the polarisation, it reflects 46% along a, 28% along b and 47% along c, a contrast of 19 points.", "Between 0.5 and 5 eV, a small sphere of it in water absorbs with its most prominent peak at 1.23 eV, where its cross-section for each volume is 10 μm² per μm³ and ε is −0.59 + 8.1i for the polarisation that absorbs most. By 5 eV that cross-section has risen further, to 82. The sphere's plasmon needs ε₁ near −3.5 and a small ε₂.", "From 0.99 eV to 1.04 eV the crystal is hyperbolic: ε₁ is negative for one polarisation and positive for another, and in both larger in size than ε₂. The loss matters least at 1.03 eV, where ε is −12 + 17i along a, 6.4 + 6.0i along b and −11 + 11i along c. Its lower end is set by the positive ε₁, and just beyond it ε is 5.8 + 5.9i along b. Its upper end is set by the negative ε₁, and just beyond it ε is −10 + 10i along c."]}, "run_times": {"this_property": ["r²SCAN single point with independent-particle optics (12 atoms, 243 k-points, 156 bands, k·p interpolation between the k-points): 73 s on 4 vCPUs (AMD EPYC)."]}}